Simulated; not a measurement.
{"formula": "NaOsH2Br8", "space_group": "C2/m", "property": "altermagnetism and spin splitting", "method": {"name": "r²SCAN+rVV10", "program": "dft", "known_error": "Its classing of a given order agreed with a second analysis for all 137 antiferromagnets in our tests, so it is as sure as the calculated order and structure."}, "notes": ["In the calculated order, spins are opposed in all of the Os–Os pairs at 6.45 Å and in none at 7.74 Å. The real crystal's pattern can be another.", "The values leave out spin–orbit coupling.", "The remaining notes are on the crystal's structure and ground state.", "Without a U, the gap in r²SCAN+rVV10 of a compound with moments on an open d shell can be several times too narrow.", "The magnetic orders were compared without spin–orbit coupling, which is strong on Os, and can change which is lowest.", "r²SCAN+rVV10 can choose the wrong magnetic order, or give one to a crystal that really has none."], "values": {"is_altermagnet": false, "largest_spin_moment_within_a_sphere_μB": 1.68}, "structure": {"cell": {"a": 10.314, "b": 7.74, "c": 8.004, "beta": 92.36}, "sites": [["Na", "2a", 0, 0, 0], ["Os", "2c", 0, 0, 0.5], ["H", "4i", 0.2744, 0, 0.8039], ["Br", "4i", 0.2387, 0, 0.5071], ["Br", "4i", 0.2885, 0, 0.9852], ["Br", "8j", 0.0031, 0.2296, 0.715]], "relaxed_in": "r²SCAN+rVV10", "starting_structure": "a calculated one from the Alexandria database"}, "ground_state": {"method": "r²SCAN+rVV10", "program": "dft", "energy_above_hull_meV_per_atom": 8, "magnetic_order": "antiferromagnetic"}, "notes_on_the_results": {"notes": ["It isn't an altermagnet, since a translation takes one spin's atoms to the other's, which makes the two spins' bands the same at every k-point. None of the orders that were searched is one.", "The remaining notes are on the crystal's structure and ground state.", "The crystal's relaxation began in space group P-1 with 12 atoms in the primitive cell, and ended within 0.03 Å of the higher symmetry of space group C2/m."]}}